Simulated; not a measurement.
{"formula": "BaY2ZnO5", "space_group": "Pnma", "property": "the electronic and static permittivities, Born charges and optical vibrations at Γ", "method": {"name": "the dielectric response, starting from the crystal as relaxed in r²SCAN+D4", "program": "our DFT code", "run_in": "r²SCAN+D4", "as_run": ["Our DFT code calculated the response to a field by perturbation theory in r²SCAN, and the vibrations at Γ from displacements in r²SCAN+D4, for the relaxed crystal."], "by_quantity": ["birefringence: r²SCAN, of the electrons alone, at long wavelengths; in size", "electronic permittivity: r²SCAN", "refractive index: r²SCAN, of the electrons alone, at long wavelengths"], "in_general": "Perturbation theory gives the electronic permittivity and, except in most magnets, the Born charges. Where it can't take the ground state's functional, another stands in. Harmonic vibrations give the ions' part. Against measurements, r²SCAN's electronic permittivity was typically 5% off (HSE06's 2%), at worst 31% high or 66% low, and the top frequency 3%. Across 120 crystals, r²SCAN's static permittivity was typically 4% off below 20, and 21% above. Our DFT code gives the electrons' response and force constants. A repeat uses VASP. Our own scripts take slopes where runs give only forces or Berry phases, impose symmetry and sum rules, find the modes, and apply Gonze and Lee's formulas."}, "notes": ["Our DFT code calculated the response to a field by perturbation theory in r²SCAN, and the vibrations at Γ from displacements in r²SCAN+D4, for the relaxed crystal."], "structure": {"cell": {"a": 12.299, "b": 5.697, "c": 7.053}, "sites": [["Ba", "4c", 0.1002, 0.25, 0.077], ["Y", "4c", 0.2078, 0.25, 0.6201], ["Y", "4c", 0.4255, 0.25, 0.8996], ["Zn", "4c", 0.3495, 0.25, 0.3088], ["O", "4c", 0.3994, 0.25, 0.574], ["O", "8d", 0.0655, 0.503, 0.6663], ["O", "8d", 0.2248, 0.4984, 0.3583]], "relaxed_in": "r²SCAN+D4", "starting_structure": "a measured one from the Crystallography Open Database"}, "values": {"electronic_permittivity": "4.2 (in r²SCAN)", "static_permittivity": 18.9, "refractive_index": "2.05 (in r²SCAN)", "birefringence": "0.021 (in r²SCAN)", "lowest_optical_vibration_at_Γ_in_cm⁻¹": 60, "highest_vibration_at_Γ_without_the_longitudinal_shift_in_cm⁻¹": 608, "highest_vibration_at_Γ_with_the_longitudinal_shift_in_cm⁻¹": 609}, "notes_on_the_results": {"notes": ["Electronic permittivity ε∞, with the ions held: 4.24 along a, 4.20 along b and 4.16 along c, with a mean of 4.20. Well below the gap and above the vibrations, the mean gives a refractive index of 2.050, and the birefringence is 0.021.", "Born charges in e, as means over directions, with their range over an element's sites: Ba +2.77, Y +3.69 to +3.79, Zn +2.08, O −2.50 to −2.43.", "Static permittivity, with the ions free and the cell held: 18.1 along a, 20.5 along b and 18.2 along c, with a mean of 18.9. Of the 14.7 that the ions add to the mean, 2.04 comes from the vibration at 309 cm⁻¹ (kinetic energy 57% O and 42% Y), 1.49 from that at 101 cm⁻¹ (48% Ba, 37% O and 11% Y) and 1.47 from that at 222 cm⁻¹ (92% O). The lowest vibration that adds 0.1 or more is at 77 cm⁻¹ (84% Ba and 13% Y), and adds 0.14. The polar vibrations' mean frequency, weighted by what each adds and taken over inverse squares, is 163 cm⁻¹.", "Optical vibrations at Γ, without the longitudinal shift, run from 60 to 608 cm⁻¹, and number 105. The lowest one's kinetic energy is 34% Y, 29% Ba, 25% O and 12% Zn, and the highest one's 99% O. With the field that a long polar wave brings, the highest frequency in any direction is 609 cm⁻¹, and that vibration's kinetic energy is 91% O."]}, "run_times": {"this_calculation": ["Our DFT code, r²SCAN+D4 finite-difference Γ-point phonons with their ground state (36 atoms, 24 k-points): 11 min on 16 vCPUs (Intel Xeon).", "Our DFT code, r²SCAN DFPT permittivity and Born charges with their ground state (36 atoms, 24 k-points, further k-points of its own for the field's response): 45 s on 16 vCPUs (Intel Xeon).", "Together these used 3.2 vCPU-hours."]}}